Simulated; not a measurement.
{"formula": "Sr2ZnGe2", "space_group": "C2/m", "property": "plasma frequency and Fermi velocity", "method": {"name": "r²SCAN", "program": "The DFT code and BoltzTraP2 26.3.1", "known_error": "In our tests on 28 metals, its plasma frequencies missed the measured ones by 13% in the median and were mostly too high, most of all in the magnets Fe and FeSn, at 1.7 and 2.6 times the measured."}, "notes": ["BoltzTraP2 interpolated the bands from 1876 irreducible k-points. The sums over the Fermi surface are at 300 K, without spin–orbit coupling. The plasma frequency is Drude's, unscreened. All electrons are taken to have one mean free path λ, which isn't calculated. Correlations that make electrons heavier are left out."], "caution": "Some of these results are doubtful; see the notes after them.", "values": {"plasma_frequency_eV": 1.18, "rms_fermi_velocity_1e5_m_per_s": 4.15, "resistivity_times_mean_free_path_1e-16_ohm_m2": 157, "lowest_plasma_frequency_eV": 0.89, "highest_plasma_frequency_eV": 1.47, "resistivity_times_mean_free_path_along_best_axis_1e-16_ohm_m2": 106, "resistivity_times_mean_free_path_along_worst_axis_1e-16_ohm_m2": 281}, "structure": {"cell": {"a": 11.022, "b": 4.725, "c": 11.101, "beta": 119.38}, "sites": [["Sr", "4i", 0.013, 0, 0.3312], ["Sr", "4i", 0.1867, 0, 0.106], ["Zn", "4i", 0.2805, 0, 0.6467], ["Ge", "4i", 0.3616, 0, 0.448], ["Ge", "4i", 0.4889, 0, 0.1148]], "relaxed_in": "r²SCAN", "starting_structure": "a calculated one from the Alexandria database"}, "ground_state": {"method": "r²SCAN", "program": "dft", "energy_above_hull_meV_per_atom": 68, "magnetic_order": "none"}, "notes_on_the_results": {"notes": ["The plasma frequency is 1.47 eV along b, 1.11 at 8° from the normal to the bc plane and 0.89 at 8° from c, with a root mean square of 1.18. On their own k-mesh, these sums have 0.078 states per eV and atom at the Fermi level.", "The resistivity times λ is 106 × 10⁻¹⁶ Ω m² along b, 164 at 13° from the normal to the bc plane and 281 at 13° from c, with a harmonic mean of 157.", "In this method it has few carriers, whose number rests on a slight overlap of the bands, so these figures are only rough."]}, "run_times": {"this_property": ["r²SCAN single point with band energies, 7 runs (10 atoms, 196 k-points): from 12 s (bands at 86 k-points) to 51 s (bands at 1,876 k-points) on 16 vCPUs (AMD EPYC), summing to 3.1 min.", "BoltzTraP2, band interpolation and Boltzmann transport, 4 runs (10 atoms, 5 bands): from 4 s (86 irreducible k-points) to 21 s (1,876 irreducible k-points) on 4 vCPUs (AMD EPYC), summing to 34 s.", "Together these used 52 vCPU-minutes."]}}